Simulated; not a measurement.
{"formula": "C3H6ClN3", "space_group": "P2_1/c", "property": "orbital make-up of the electronic states", "method": {"name": "r²SCAN+rVV10, with Löwdin's projections of the states", "program": "our DFT code", "known_error": "In our tests on 61 crystals, our DFT code and VASP agreed within 0.05 eV on a centre and 1 point on a share nine times in ten, but another choice of orbitals often changes a share by 10 to 60% of itself, and typically moves a centre by 0.1 eV, or by 0.3 for an early metal's d and 0.7 for a metal's p."}, "notes": ["Our DFT code projects the states on free atoms' orbitals, made orthogonal by Löwdin's method, and our own script averages over energy, so counts and shares are approximate.", "A shell's centre is the mean energy of the middle 80% of its filled states, over all its element's atoms, and its marks are the means around their 10% and 90% points. Its count includes its share of the bonds, so a formally empty shell has one too.", "Energies are from the valence-band top, and states are counted down to −12 eV. A shell may have gaps between its marks, so its centre is a mean and needn't be a level. Weight in a distant band can pull a mark far out, and the centre too.", "The shares of the highest filled and the lowest empty state are means over any states that are degenerate with them. Those within 0.3 eV can differ, since a flatter band nearby can outweigh that state.", "The rest of the states lies in shells that aren't named, such as most elements' outer s, or in no orbital, as between the atoms.", "The remaining notes are on the crystal's structure and ground state.", "In a crystal of molecules, the gap in r²SCAN+rVV10 was typically 35 to 45% narrower than by G₀W₀ in our tests."], "caution": "Some of these results are doubtful; see the notes after them.", "structure": {"cell": {"a": 9.33, "b": 4.854, "c": 13.991, "beta": 123.04}, "sites": [["C", "4e", 0.0631, 0.1734, 0.4294], ["C", "4e", 0.0828, 0.5394, 0.874], ["C", "4e", 0.3325, 0.0317, 0.5338], ["H", "4e", 0.0086, 0.136, 0.7061], ["H", "4e", 0.046, 0.7033, 0.59], ["H", "4e", 0.2708, 0.1895, 0.1795], ["H", "4e", 0.3037, 0.7748, 0.9171], ["H", "4e", 0.3699, 0.0028, 0.1347], ["H", "4e", 0.4649, 0.4867, 0.102], ["N", "4e", 0.2204, 0.2128, 0.5284], ["N", "4e", 0.2502, 0.6223, 0.9404], ["N", "4e", 0.2532, 0.0858, 0.1098], ["Cl", "4e", 0.3587, 0.0439, 0.8292]], "relaxed_in": "r²SCAN+rVV10", "starting_structure": "a measured one from the Crystallography Open Database"}, "values": {"filled_shells": {"C 2p": {"electrons_per_atom": 2.7, "centre_eV": -4.93, "lower_mark_eV": -9.7, "upper_mark_eV": -0.4}, "H 1s": {"electrons_per_atom": 0.6, "centre_eV": -6.69, "lower_mark_eV": -10.0, "upper_mark_eV": -4.3}, "N 2p": {"electrons_per_atom": 3.5, "centre_eV": -5.43, "lower_mark_eV": -10.2, "upper_mark_eV": -0.9}, "Cl 3p": {"electrons_per_atom": 5.7, "centre_eV": -0.5, "lower_mark_eV": -1.3, "upper_mark_eV": -0.1}}, "shares_within_0.3_eV_of_the_valence_band_top_percent": {"Cl 3p": 55, "C 2p": 26, "N 2p": 17, "the rest": 2}, "shares_within_0.3_eV_of_the_conduction_band_bottom_percent": {"C 2p": 54, "N 2p": 35, "H 1s": 3, "Cl 3p": 1, "the rest": 7}, "shares_of_the_highest_filled_state_percent": {"Cl 3p": 45, "C 2p": 44, "N 2p": 10, "the rest": 1}, "shares_of_the_lowest_empty_state_percent": {"C 2p": 54, "N 2p": 35, "H 1s": 4, "Cl 3p": 1, "the rest": 7}}, "ground_state": {"method": "r²SCAN+rVV10", "program": "our DFT code", "energy_above_hull_meV_per_atom": 250, "magnetic_order": "none"}, "notes_on_the_results": {"notes": ["What a shell has below the lowest energy that is counted, as in the 2s bands of N, O and F, is left out, so its count can be short. That limit may run through a band here, so the marks and centres of N 2p may depend on it."]}, "run_times": {"this_property": ["Our DFT code, r²SCAN+rVV10 single point with density of states (52 atoms, 45 k-points, 360-point k-mesh for the density of states): 95 s on 16 vCPUs (Intel Xeon)."]}}